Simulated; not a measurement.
{"formula": "Sc2NiIr", "space_group": "P4/mmm", "property": "relaxed structure and formation energy", "method": {"name": "r²SCAN", "program": "our DFT code", "known_error": "On alloys and other crystals with few anions or none in our tests, it missed measured formation enthalpies by 0.05 eV per atom and volumes by 1.5% on average. Its competing phases and elements may have used any of our builds. Put on one zero, their energies agreed within 0.13 meV per atom in nine of ten, but about one magnetic run in fifty ended in another state."}, "notes": ["A learned potential took the relaxation's first steps, and DFT finished it. No distortion of lower symmetry was looked for, except any that an order of spins or orbitals brings, so the crystal may be unstable against one.", "The values with spin–orbit coupling rest on a further run, with no atom moved. All the others leave it out. In our tests on six compounds, our DFT code and VASP differed by 0.01 eV per atom on average in the coupling's effect on the formation energy.", "The hull is built from a list of measured and predicted phases of these elements, in the same method. Most of those were relaxed by a learned potential and then loosely by DFT, which in a few left the potential's cell as it was.", "In our tests the cohesive energies of 22 transition metals missed by 0.4 eV per atom on average, and a compound carries its elements' errors in proportion.", "The states at the Fermi level are averaged over about 0.1 eV.", "The formation energy is relative to hcp Sc (ferromagnetic in r²SCAN, unlike the real metal; the moments lower that metal by about 40 meV per Sc atom), ferromagnetic fcc Ni and fcc Ir."], "values": {"formation_energy_eV_per_atom": -0.81, "energy_above_hull_meV_per_atom": 16, "cohesive_energy_eV_per_atom": 5.77, "band_gap_eV": 0.0, "states_at_fermi_level_per_eV_per_atom": 0.45, "unenhanced_sommerfeld_coefficient_mJ_per_K2_per_mol_of_atoms": 1.07, "density_g_per_cm3": 8.75, "volume_Å3_per_atom": 16.18, "magnetic_order": "none", "formation_energy_with_spin_orbit_eV_per_atom": -0.8, "band_gap_with_spin_orbit_eV": 0.0, "states_at_fermi_level_with_spin_orbit_per_eV_per_atom": 0.47, "dimensions_of_bonding": 3, "is_polar": false, "nearest_neighbours_Å": {"Sc–Ir": 2.76, "Sc–Ni": 2.76}, "neighbours": {"Sc": "4 Ni at 2.76 Å, 4 Ir at 2.76 Å and 6 Sc (2 at 3.16 and 4 at 3.20 Å)", "Ni": "8 Sc at 2.76 Å, 2 Ni at 3.16 Å and 4 Ir at 3.20 Å", "Ir": "8 Sc at 2.76 Å, 2 Ir at 3.16 Å and 4 Ni at 3.20 Å"}, "lowest_mixture_of_other_formulas": [{"formula": "Sc3Ni2Ir", "space_group": "P-3m1", "share_of_atoms": 0.5, "formation_energy_eV_per_atom": -0.703, "structure_is_from": "Alexandria"}, {"formula": "Sc3NiIr2", "space_group": "P-3m1", "share_of_atoms": 0.5, "formation_energy_eV_per_atom": -0.923, "structure_is_by_analogy": true}], "energy_above_that_mixture_meV_per_atom": 3}, "structure": {"cell": {"a": 4.525, "c": 3.161}, "sites": [["Sc", "2e", 0, 0.5, 0.5], ["Ni", "1a", 0, 0, 0], ["Ir", "1c", 0.5, 0.5, 0]], "relaxed_in": "r²SCAN", "before_relaxation": {"source": "a calculated one from the Open Quantum Materials Database", "space_group": "P4/mmm", "cell": {"a": 4.551, "c": 3.171}, "sites": [["Sc", "2e", 0, 0.5, 0.5], ["Ni", "1a", 0, 0, 0], ["Ir", "1c", 0.5, 0.5, 0]]}}, "notes_on_the_results": {"notes": ["The crystal lies 16 meV per atom above another structure of this formula, one from the Materials Project in space group Fm-3m. That structure has a formation energy of −0.826 eV per atom and 16.2 Å³ per atom, and is listed with 4 atoms in its primitive cell. On its own mesh of k-points, that structure's gap is zero in r²SCAN.", "No lower state came from starting with parallel or opposed spins."]}, "run_times": {"relaxation_and_ground_state": ["The learned potential PET-OMat, first guess at the structure, which DFT may not use (4 atoms): 7 s on 4 vCPUs (Intel Xeon).", "Our DFT code, r²SCAN single point, 11 runs: from 5 s (4 atoms, 504 k-points, light settings) to 20 s (8 atoms, 252 k-points, spin-polarised, light settings) on 4 vCPUs (AMD EPYC), summing to 1.9 min.", "Our DFT code, r²SCAN relaxation (4 atoms, 512 k-points, 4 steps): 10 s on 4 vCPUs (AMD EPYC).", "Our DFT code, r²SCAN relaxation (4 atoms, 3,328 k-points, 4 steps): 9 s on 16 vCPUs (AMD EPYC).", "Our DFT code, r²SCAN single point with band energies (4 atoms, 648 k-points, bands at 312 k-points): 11 s on 4 vCPUs (AMD EPYC).", "Our DFT code, r²SCAN single point with density of states (4 atoms, 2,662 k-points): 21 s on 4 vCPUs (AMD EPYC).", "Our DFT code, r²SCAN+SOC single point with density of states (4 atoms, 2,662 k-points): 18 s on 16 vCPUs (AMD EPYC).", "Together these used 18 vCPU-minutes."]}}